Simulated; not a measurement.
{"material": "Pb on BeTe(110)", "family": "semiconductors under one contact", "design": {"semiconductor": "BeTe", "face": "(110)", "contact": "Pb"}, "name": "Pb on BeTe(110)", "semiconductor": "BeTe", "semiconductor_face": "(110)", "contact": "Pb", "contact_structure": "fcc", "contact_space_group": "Fm-3m", "spin": "none, so any magnetic order is left out", "terminating_element": null, "segregated_element": null, "method": "Periodic cells of alternating semiconductor and contact, each with two interfaces and its own orientation of the contact, which takes the strain. The learned potential PET-MAD chose each cell's endings and arrangement. Our DFT code then relaxed all but the semiconductor's middle in r²SCAN (PAW, 480 eV). A barrier joins r²SCAN's Fermi level to the bulk's HSE06 band edges through the electrostatic potential in that middle, with spin–orbit coupling in the valence edge. It and the interface energy are means of the cell's two interfaces. The interface energy is against the bulk semiconductor and the strained contact, whose strain energy is the learned potential's, at the chemical potentials given, which are in the middle of any range that is left free, and against the pure element for any added atoms. That with no reservoir has each cell at the potentials that favour it least, of those that the two crystals allow. A relaxation has settled once its forces are under 0.12 eV/Å and the next step promises under 0.03 eV, or once they are under 0.35 eV/Å and two steps have gained under 0.03 eV.", "check_against_measurements": {"summary": "The calculated electron barriers were compared with 84 published values, for cleanly laid metals and a few silicides on 16 semiconductors, and their difference between two semiconductors under one contact was 0.42 eV off (root mean square), or 0.38 eV without two partly finished cases. Diamond, SiC, GaN and ZnO were then set aside, as their barriers had been 0.6 to 1.2 eV off in separate checks of changing the contact, and on the other eleven it was 0.30 eV off, against 0.58 eV for predicting none, with barriers that were 0.16 eV too low on average, and nearly 0.4 eV on ZnS, ZnTe and CdTe. The difference between two contacts on one III–V crystal was worse than predicting none, and so was that between two nitrides or other such compounds on Si or Ge. On Ge, counting a later comparison, six of the seven contacts that were calculated under 0.35 eV measure 0.49 to 0.60. The ordered alloys, InAs, GaSb, AlSb, AlP, BP, BAs, BeTe, CdSe, the polar faces of CdS, compound contacts on any of these but Si and Ge, hole barriers, interface energies and the effect of changing the face are unchecked.", "properties": {"electron barrier": {"bar": "missed, with an error in a change of 0.42 eV, against a bar of 0.40 and 1.50 for predicting no change, once two partly finished cases are counted", "least_change_taken_as_resolved": "0.45 eV"}}, "failed": {"a barrier's change between two contacts on one III–V crystal": "an error in a change of 0.22 eV, against a bar of 0.40 and 0.17 for predicting no change", "a barrier's change between two nitrides or other such compounds on Si or Ge": "an error in a change of 0.36 eV, against a bar of 0.40 and 0.26 for predicting no change"}}, "notes": ["every interface is clean and at 0 K; the search lets the outer 3 to 4 Å of each crystal mix, which for a reactive metal can take up most or all of the contact, as that may be only 11 Å thick", "the search is short and can miss the lowest arrangement, and the barriers have no image lowering or band bending", "the k-mesh is shifted to leave out the zone's centre, so states at a band's very edge aren't sampled; a negative barrier means that the Fermi level lies in the band, and its size is rough", "VASP supplied the band edges' small steps from the k-mesh to the true extrema, and the spin–orbit shift"], "caution": "Some of these results are doubtful; see the notes after them.", "electron_barrier_eV": 1.74, "hole_barrier_eV": 0.67, "hse06_band_gap_eV": 2.41, "interface_energy_J_per_m2": 0.22, "interface_energy_with_no_reservoir_J_per_m2": 0.66, "values_are": "means over the cells", "cells_without_a_result": 0, "barrier_standard_error_eV": 0.14, "barrier_standard_error_is": "from the 0.14 eV by which such a contact's cells usually scatter", "chemical_potentials_against_the_elements_eV": {"Be": -0.47, "Te": -0.47, "Pb": 0.0}, "cells": [{"contact_face": "(110)", "contact_strains_percent": [-1.9, -1.9], "area_angstrom2": 68.0, "formula": "Be38Pb30Te46", "electron_barrier_eV": 1.74, "hole_barrier_eV": 0.67, "interface_energy_J_per_m2": 0.22, "k_mesh": [4, 4, 1], "largest_force_eV_per_angstrom": 0.039, "relaxation_settled": true, "thickest_mixed_layer_angstrom": 3.2, "contact_atoms": 30, "contact_atoms_over_3.6_angstrom_from_the_semiconductors": 18, "structure_from_the_learned_potential": {"lattice_angstrom": [[4.002, 5.66, 0.0], [-8.005, 5.66, 0.0], [-1.875, 3.989, 45.654]], "species": ["Pb", "Pb", "Pb", "Pb", "Pb", "Te", "Te", "Pb", "Te", "Be", "Be", "Te", "Te", "Te", "Be", "Te", "Be", "Be", "Te", "Te", "Te", "Te", "Be", "Be", "Be", "Be", "Be", "Be", "Te", "Te", "Te", "Te", "Te", "Te", "Be", "Be", "Be", "Te", "Te", "Te", "Be", "Be", "Be", "Te", "Te", "Te", "Be", "Be", "Be", "Te", "Te", "Te", "Be", "Be", "Be", "Te", "Te", "Te", "Be", "Be", "Be", "Te", "Te", "Te", "Be", "Be", "Be", "Te", "Te", "Te", "Be", "Be", "Be", "Te", "Te", "Te", "Be", "Be", "Be", "Be", "Te", "Te", "Be", "Te", "Be", "Te", "Te", "Te", "Pb", "Pb", "Pb", "Pb", "Te", "Te", "Pb", "Pb", "Pb", "Pb", "Pb", "Pb", "Pb", "Pb", "Pb", "Pb", "Pb", "Pb", "Pb", "Pb", "Pb", "Pb", "Pb", "Pb", "Pb", "Pb"], "cartesian_positions_angstrom": [[-7.033, 6.354, -18.531], [2.718, 3.64, -18.415], [-0.932, 6.268, -18.493], [-2.091, 2.726, -16.846], [-2.45, 8.429, -16.695], [-4.204, 4.818, -16.367], [0.259, 4.538, -16.212], [-3.881, 10.983, -14.687], [-5.826, 7.39, -14.182], [-4.054, 5.746, -14.049], [-0.007, 5.67, -14.054], [-1.994, 7.052, -13.972], [1.881, 7.199, -14.028], [-4.027, 4.268, -12.059], [-6.012, 8.459, -12.019], [0.018, 4.263, -12.034], [-1.982, 8.466, -11.97], [-1.996, 2.906, -11.986], [-3.984, 9.849, -11.9], [-6.004, 7.073, -10.006], [2.002, 7.094, -10.02], [-1.99, 7.054, -9.986], [-4.01, 5.658, -10.027], [0.013, 5.657, -10.012], [-3.998, 11.352, -9.975], [-6.003, 8.488, -8.005], [-1.998, 8.491, -8.0], [-2.002, 2.837, -8.005], [-4.003, 4.248, -8.014], [0.007, 4.244, -8.007], [-4.003, 9.905, -7.996], [-2.001, 7.075, -6.004], [-6.004, 7.075, -6.004], [-2.001, 1.415, -6.004], [-4.002, 5.66, -6.004], [-8.005, 5.66, -6.004], [0.0, 5.66, -6.004], [-4.002, 4.245, -4.002], [-4.002, 9.905, -4.002], [0.0, 4.245, -4.002], [-2.001, 8.49, -4.002], [-6.004, 8.49, -4.002], [-2.001, 2.83, -4.002], [-2.001, 7.075, -2.001], [-6.004, 7.075, -2.001], [-2.001, 1.415, -2.001], [-4.002, 5.66, -2.001], [-8.005, 5.66, -2.001], [0.0, 5.66, -2.001], [-4.002, 4.245, 0.0], [-4.002, 9.905, 0.0], [0.0, 4.245, 0.0], [-2.001, 8.49, 0.0], [-6.004, 8.49, 0.0], [-2.001, 2.83, 0.0], [-2.001, 7.075, 2.001], [-6.004, 7.075, 2.001], [-2.001, 1.415, 2.001], [-4.002, 5.66, 2.001], [-8.005, 5.66, 2.001], [0.0, 5.66, 2.001], [-4.002, 4.245, 4.002], [-4.002, 9.905, 4.002], [0.0, 4.245, 4.002], [-2.001, 8.49, 4.002], [-6.004, 8.49, 4.002], [-2.001, 2.83, 4.002], [-2.001, 7.075, 6.004], [-6.004, 7.075, 6.004], [-2.001, 1.415, 6.004], [-4.002, 5.66, 6.004], [-8.005, 5.66, 6.004], [0.0, 5.66, 6.004], [-0.001, 4.239, 8.015], [-4.003, 9.902, 8.016], [-4.011, 4.245, 8.028], [-2.006, 2.854, 7.975], [-2.003, 8.51, 7.982], [-6.01, 8.511, 7.984], [-4.0, 11.364, 9.971], [-2.005, 7.038, 9.93], [1.995, 7.073, 9.927], [0.009, 5.631, 10.025], [-6.004, 7.087, 9.971], [-4.022, 5.628, 10.057], [-3.968, 10.236, 12.21], [-0.003, 4.823, 12.341], [-4.074, 4.758, 12.362], [-2.006, 2.643, 12.732], [-1.927, 8.071, 12.762], [-6.089, 8.263, 12.811], [-7.083, 5.506, 15.113], [-4.159, 8.439, 15.948], [-1.569, 1.311, 15.935], [2.319, 4.586, 17.946], [-2.102, 7.754, 18.25], [0.129, 2.062, 18.393], [-3.943, 4.8, 18.417], [1.166, 7.685, 19.877], [-2.951, 10.521, 19.937], [-0.904, 4.867, 19.867], [-4.776, 7.532, 20.209], [1.997, 4.817, 21.97], [-1.844, 7.573, 21.894], [-0.05, 2.028, 21.952], [-3.795, 4.686, 21.816], [-4.954, 7.602, 23.585], [-0.908, 4.772, 23.731], [-2.897, 10.436, 23.42], [1.105, 7.589, 23.791], [-3.984, 4.761, 25.592], [0.062, 1.954, 25.473], [-2.062, 7.562, 25.396], [2.149, 4.735, 25.511]]}, "structure_relaxed_in_r2scan": {"lattice_angstrom": [[4.002, 5.66, 0.0], [-8.005, 5.66, 0.0], [-1.553, 4.073, 45.657]], "species": ["Pb", "Pb", "Pb", "Pb", "Pb", "Te", "Te", "Pb", "Te", "Be", "Be", "Te", "Te", "Te", "Be", "Te", "Be", "Be", "Te", "Te", "Te", "Te", "Be", "Be", "Be", "Be", "Be", "Be", "Te", "Te", "Te", "Te", "Te", "Te", "Be", "Be", "Be", "Te", "Te", "Te", "Be", "Be", "Be", "Te", "Te", "Te", "Be", "Be", "Be", "Te", "Te", "Te", "Be", "Be", "Be", "Te", "Te", "Te", "Be", "Be", "Be", "Te", "Te", "Te", "Be", "Be", "Be", "Te", "Te", "Te", "Be", "Be", "Be", "Te", "Te", "Te", "Be", "Be", "Be", "Be", "Te", "Te", "Be", "Te", "Be", "Te", "Te", "Te", "Pb", "Pb", "Pb", "Pb", "Te", "Te", "Pb", "Pb", "Pb", "Pb", "Pb", "Pb", "Pb", "Pb", "Pb", "Pb", "Pb", "Pb", "Pb", "Pb", "Pb", "Pb", "Pb", "Pb", "Pb", "Pb"], "cartesian_positions_angstrom": [[-7.17, 6.396, -18.428], [2.529, 3.537, -18.199], [-0.832, 6.27, -18.531], [-2.172, 2.672, -16.847], [-2.405, 8.392, -16.698], [-4.185, 4.848, -16.38], [0.186, 4.52, -16.189], [-3.895, 10.972, -14.672], [-5.825, 7.379, -14.155], [-4.044, 5.753, -14.048], [0.009, 5.684, -14.022], [-1.987, 7.051, -13.948], [1.892, 7.2, -13.994], [-4.024, 4.278, -12.049], [-5.998, 8.466, -12.001], [0.025, 4.256, -12.018], [-1.977, 8.475, -11.958], [-1.999, 2.905, -11.974], [-3.979, 9.85, -11.877], [-6.002, 7.073, -9.996], [2.003, 7.097, -10.008], [-1.984, 7.056, -9.982], [-4.005, 5.66, -10.02], [0.017, 5.658, -10.009], [-3.996, 11.352, -9.966], [-6.001, 8.488, -8.002], [-1.997, 8.489, -7.999], [-2.001, 2.837, -8.0], [-4.002, 4.249, -8.01], [0.008, 4.246, -8.005], [-4.001, 9.905, -7.992], [-2.001, 7.075, -6.004], [-6.004, 7.075, -6.004], [-2.001, 1.415, -6.004], [-4.002, 5.66, -6.004], [-8.005, 5.66, -6.004], [0.0, 5.66, -6.004], [-4.002, 4.245, -4.002], [-4.002, 9.905, -4.002], [0.0, 4.245, -4.002], [-2.001, 8.49, -4.002], [-6.004, 8.49, -4.002], [-2.001, 2.83, -4.002], [-2.001, 7.075, -2.001], [-6.004, 7.075, -2.001], [-2.001, 1.415, -2.001], [-4.002, 5.66, -2.001], [-8.005, 5.66, -2.001], [0.0, 5.66, -2.001], [-4.002, 4.245, 0.0], [-4.002, 9.905, 0.0], [0.0, 4.245, 0.0], [-2.001, 8.49, 0.0], [-6.004, 8.49, 0.0], [-2.001, 2.83, 0.0], [-2.001, 7.075, 2.001], [-6.004, 7.075, 2.001], [-2.001, 1.415, 2.001], [-4.002, 5.66, 2.001], [-8.005, 5.66, 2.001], [0.0, 5.66, 2.001], [-4.002, 4.245, 4.002], [-4.002, 9.905, 4.002], [0.0, 4.245, 4.002], [-2.001, 8.49, 4.002], [-6.004, 8.49, 4.002], [-2.001, 2.83, 4.002], [-2.001, 7.075, 6.004], [-6.004, 7.075, 6.004], [-2.001, 1.415, 6.004], [-4.002, 5.66, 6.004], [-8.005, 5.66, 6.004], [0.0, 5.66, 6.004], [-0.001, 4.248, 8.013], [-4.0, 9.909, 8.007], [-4.012, 4.251, 8.026], [-2.003, 2.861, 7.965], [-2.002, 8.512, 7.979], [-6.007, 8.514, 7.981], [-3.995, 11.377, 9.956], [-2.01, 7.045, 9.915], [1.999, 7.081, 9.901], [0.008, 5.658, 10.028], [-6.0, 7.102, 9.957], [-4.023, 5.647, 10.06], [-3.996, 10.258, 12.184], [-0.021, 4.862, 12.352], [-4.069, 4.75, 12.371], [-2.004, 2.636, 12.723], [-1.987, 8.091, 12.758], [-6.114, 8.297, 12.823], [-7.219, 5.53, 15.151], [-4.231, 8.465, 15.918], [-1.807, 1.223, 15.912], [2.129, 4.53, 17.947], [-1.982, 7.627, 18.022], [0.001, 1.844, 18.292], [-3.985, 4.821, 18.207], [1.169, 7.749, 19.946], [-2.843, 10.335, 19.91], [-0.934, 4.878, 19.853], [-4.758, 7.496, 20.096], [2.059, 4.87, 21.809], [-1.835, 7.421, 21.875], [0.265, 1.97, 21.871], [-3.889, 4.704, 21.6], [-5.055, 7.297, 23.815], [-0.814, 4.569, 23.822], [-3.046, 10.224, 23.387], [1.155, 7.428, 23.745], [-3.627, 4.595, 25.547], [0.077, 1.849, 25.471], [-1.936, 7.548, 25.42], [2.26, 4.592, 25.474]]}}], "notes_on_the_results": {"notes": ["in cell 1 the two interfaces together are rich in the semiconductor's anions, as the search could choose among a face's endings and add atoms; a real contact with fewer to draw on could have another barrier", "in its cell the two crystals have mixed, so the interface isn't abrupt: the barrier there is that of the mixed layer found, and not of the contact's own crystal and face, and the interface energy includes the heat of that reaction, as far as this thin cell and short search let it go", "the search could add or remove atoms at the chemical potentials given, as if from a reservoir, and the interface energy includes what that gained; had the two crystals been their only source, with pure elements left over, the same cells would give 0.66 J/m², or less if those elements reacted in turn"]}, "run_times": ["structure search with the learned potential PET-MAD (114 atoms): 297 s on 16 vCPUs (Intel Xeon).", "r²SCAN relaxation in our DFT code (114 atoms): 305 s on 16 vCPUs (AMD EPYC).", "r²SCAN single point in our DFT code (114 atoms): 660 s on 16 vCPUs (AMD EPYC)."]}